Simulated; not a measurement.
{"material": "amorphous SiO₂/largely crystalline HfO₂ with an oxide layer of 50% Li and 50% Ti", "family": "dipole layers between amorphous silica and largely crystalline hafnia", "design": {"dopant": "Li", "codopant": "Ti", "share": 50}, "added_cations_1e14_per_cm2": {"Li": 3.63, "Ti": 3.63}, "method": "Learned potentials made this structure. NEP89 quenched the two films, and PET-MAD relaxed them, and then, with every mass set to 25 u, melted the middle of the stack at 5000 K, held it at 3200 K for 4.5 ps, cooled it to 1400 K in 9 ps and then to 100 K, and relaxed it. r²SCAN at 500 eV (PAW, Γ point, dipole correction) then relaxed it for up to 12 steps, towards 0.12 eV/Å. Atoms tagged 0 stayed where the potentials put them, and those tagged 2 moved as one body. The undoped stacks' and crystalline oxides' values were calculated beforehand in the DFT code, with the same PAW files. A threshold shift is the vacuum step of a blank, which is the same stack with a layer of HfO₂, less this stack's.", "check_against_measurements": "This method missed its check: for six elements, differences between mean shifts were 0.32 V off, where 0.25 was allowed and predicting no change gives 0.44. That supports a large change's direction, and not its size. The other quantities are unchecked. No measured shift was compared for Li. Measured with Ti alone, in other stacks: about +0.25 V for 1 nm of its oxide (Maeng et al., Applied Physics Letters 96, 082905, 2010).", "limits": "There is no silicon channel, gate metal or fixed charge, and the layer was put at the interface by hand. The potentials have no explicit long-range electrostatics. PET-MAD's energies favour large dipoles more than r²SCAN's do, so it probably exaggerates differences between layers. The slab's free faces can set its gap. The melt's height is fixed by an assumed volume for each oxide, which the added thickness mostly repeats.", "note": "This is one small glass. Its step scatters from glass to glass by 0.6 to 1.2 V, depending on the layer, so only the mean of many is a prediction. A state's shares are as the DFT code divides it among the atoms, and another division would give other shares.", "zero_of_the_shifts": "The blank only adds HfO₂ to HfO₂, which should shift nothing, yet its vacuum step lies 0.26 ± 0.05 V from that of the stack with no layer, for an unknown cause. So the zero of these shifts is unsure by about that much, and those from the blank were mostly more negative than the measured ones.", "threshold_shift_of_all_cells_V": {"mean": -0.652, "standard_error": 0.075, "cells": 128, "mean_from_the_stack_with_no_layer": -0.387}, "r2SCAN": {"vacuum_step_hafnia_less_silica_eV": 0.086, "slab_gap_eV": 3.379, "highest_filled_state_shares": {"O": 0.94, "Si": 0.0, "Hf": 0.05, "Li": 0.0, "Ti": 0.01}, "lowest_empty_state_shares": {"O": 0.2, "Si": 0.01, "Hf": 0.03, "Li": 0.0, "Ti": 0.76}, "threshold_shift_V": -2.089, "largest_force_left_eV_per_angstrom": 0.094, "dopants": {"Li": {"effective_coordination_number": 2.8, "oxygen_bond_angstrom": 1.933, "share_of_its_oxygens_on_Si": 0.67, "share_of_its_oxygens_on_Hf": 0.5}, "Ti": {"effective_coordination_number": 4.52, "oxygen_bond_angstrom": 1.89, "share_of_its_oxygens_on_Si": 0.41, "share_of_its_oxygens_on_Hf": 0.53}}, "Si_O_Si_bridges": 42, "oxygens_on_one_Si": 12, "O_O_bonds": 0}, "structure_from_the_learned_potentials": {"cell_angstrom": [10.5, 10.5, 29.0], "elements": "O O Si O Si Si Si O O O O Si O O O O O O O Si O Si O Si O Si Si O O Si O Si O O O O O Si O O Si O Si Si O O Si O O O O Si Si O O O Si O Si O O O O O O O O Si O Si Si O Hf O O Hf O Hf O O Hf O Hf O O O O O Hf Hf O O Hf O O O O Hf O O Hf O O O O O O O Hf Hf O O O O Hf O Hf O Hf Hf O O Hf Hf Hf O O Hf O O Hf O Hf O O O O Hf O Hf O O O O O Li O O O O Ti Ti Ti Ti O Li O O Li Li O O", "tags": "011100011011011010010101011011011011110001000101111110110001100010011101221111111222212112211211212112111122122121222221122211212222211122112121111111111111111111", "positions_angstrom": [[1.367, 3.552, 9.289], [0.146, 2.608, 14.49], [6.913, 4.838, 9.836], [5.148, 2.189, 12.867], [2.68, 0.043, 7.494], [1.785, 3.06, 7.793], [7.221, 2.867, 6.178], [5.118, 2.619, 15.533], [8.912, 10.495, 10.961], [1.906, 1.447, 7.726], [7.756, 8.035, 11.23], [4.894, 9.235, 11.985], [5.672, 4.278, 8.881], [9.13, 9.866, 13.851], [5.555, 7.921, 12.668], [3.459, 10.0, 8.84], [0.577, 3.405, 11.884], [0.466, 3.497, 6.868], [2.461, 7.602, 8.82], [0.096, 3.79, 13.406], [6.526, 1.433, 5.776], [0.11, 9.223, 13.649], [8.234, 2.994, 7.53], [7.576, 9.591, 10.809], [9.153, 5.465, 6.8], [6.743, 6.999, 12.03], [5.827, 9.201, 16.193], [6.089, 9.77, 7.01], [6.195, 10.115, 11.482], [6.041, 2.458, 14.273], [8.081, 5.749, 9.118], [0.028, 10.208, 10.795], [0.939, 5.108, 13.79], [5.876, 3.805, 6.391], [9.08, 4.323, 13.329], [0.444, 9.327, 12.067], [6.252, 5.849, 10.974], [1.414, 2.598, 10.776], [10.291, 7.312, 8.113], [7.688, 7.738, 7.588], [4.943, 3.433, 7.701], [6.718, 1.282, 18.148], [8.811, 6.591, 7.921], [9.366, 3.856, 6.648], [3.839, 0.305, 6.346], [3.867, 8.527, 10.945], [5.399, 0.698, 6.743], [2.862, 2.139, 11.47], [1.356, 6.352, 16.189], [7.471, 6.33, 13.273], [1.249, 10.091, 14.316], [1.313, 6.46, 14.535], [7.856, 4.992, 14.111], [5.242, 8.067, 8.8], [7.519, 3.532, 10.5], [6.492, 9.256, 17.741], [3.756, 8.474, 9.372], [8.5, 3.417, 5.258], [6.584, 8.789, 8.178], [3.964, 10.335, 12.69], [0.215, 7.673, 14.22], [1.533, 9.385, 7.197], [3.312, 3.668, 7.491], [7.314, 9.8, 9.227], [7.248, 1.362, 14.254], [0.505, 9.265, 9.59], [5.182, 1.82, 7.933], [8.046, 0.061, 14.861], [6.656, 3.909, 13.825], [3.673, 1.462, 12.769], [1.046, 8.33, 8.376], [0.633, 1.189, 10.498], [8.458, 9.716, 22.208], [4.96, 0.651, 23.735], [6.532, 4.016, 18.047], [1.272, 0.075, 18.454], [1.376, 9.374, 20.132], [5.037, 5.475, 18.412], [8.342, 9.448, 19.896], [3.126, 9.739, 18.353], [10.27, 2.85, 19.628], [10.206, 5.583, 21.926], [1.454, 4.464, 22.212], [3.208, 0.328, 21.923], [3.206, 5.575, 21.917], [9.954, 6.372, 18.025], [10.208, 0.333, 21.915], [7.911, 5.502, 15.635], [1.465, 5.554, 18.198], [6.708, 7.051, 23.308], [1.456, 0.65, 23.736], [6.929, 9.392, 15.041], [4.909, 0.351, 18.392], [1.453, 3.092, 23.686], [3.212, 4.347, 18.25], [0.45, 3.82, 17.941], [4.953, 3.093, 23.69], [8.348, 5.021, 17.675], [3.206, 3.049, 21.73], [5.031, 9.464, 20.015], [6.742, 2.748, 19.613], [8.455, 5.903, 23.742], [1.564, 0.883, 16.559], [1.448, 4.224, 20.125], [3.272, 6.876, 17.941], [4.94, 1.68, 19.968], [10.206, 8.306, 21.729], [6.707, 8.304, 21.725], [6.745, 7.97, 19.561], [10.208, 7.053, 23.314], [4.957, 5.902, 23.731], [4.957, 6.954, 19.82], [10.208, 3.057, 21.728], [8.598, 4.157, 19.685], [3.208, 7.048, 23.304], [3.207, 8.301, 21.721], [10.209, 1.8, 23.31], [6.709, 0.332, 21.918], [6.708, 1.798, 23.313], [3.237, 2.872, 19.657], [10.215, 9.217, 18.066], [8.458, 0.65, 23.736], [1.457, 9.715, 22.207], [3.208, 1.798, 23.314], [10.056, 7.866, 19.643], [4.987, 4.217, 20.087], [8.457, 8.345, 23.681], [3.206, 8.154, 19.623], [4.956, 8.343, 23.679], [8.459, 3.092, 23.683], [4.957, 4.46, 22.211], [6.708, 5.579, 21.92], [8.458, 4.467, 22.213], [2.025, 3.513, 16.019], [10.178, 1.428, 18.066], [8.363, 6.938, 20.036], [1.459, 8.343, 23.68], [4.958, 9.714, 22.207], [8.51, 1.653, 19.869], [8.469, 0.276, 18.295], [1.459, 5.902, 23.737], [1.584, 1.625, 19.726], [6.702, 3.053, 21.732], [1.426, 6.925, 19.674], [8.713, 0.355, 16.265], [8.242, 2.285, 9.444], [2.859, 6.788, 14.227], [2.987, 1.544, 14.203], [4.721, 10.389, 16.243], [4.509, 5.221, 16.342], [3.695, 3.443, 16.482], [2.623, 0.081, 15.37], [0.184, 2.646, 16.38], [3.418, 7.172, 15.97], [3.724, 1.973, 17.802], [10.411, 7.748, 16.618], [6.79, 6.517, 17.96], [2.686, 8.779, 15.967], [6.47, 3.244, 11.93], [6.175, 6.199, 15.903], [9.054, 3.404, 16.569], [5.189, 7.758, 15.892]]}, "structure_after_r2SCAN": {"cell_angstrom": [10.5, 10.5, 29.0], "elements": "O O Si O Si Si Si O O O O Si O O O O O O O Si O Si O Si O Si Si O O Si O Si O O O O O Si O O Si O Si Si O O Si O O O O Si Si O O O Si O Si O O O O O O O O Si O Si Si O Hf O O Hf O Hf O O Hf O Hf O O O O O Hf Hf O O Hf O O O O Hf O O Hf O O O O O O O Hf Hf O O O O Hf O Hf O Hf Hf O O Hf Hf Hf O O Hf O O Hf O Hf O O O O Hf O Hf O O O O O Li O O O O Ti Ti Ti Ti O Li O O Li Li O O", "tags": "011100011011011010010101011011011011110001000101111110110001100010011101221111111222212112211211212112111122122121222221122211212222211122112121111111111111111111", "positions_angstrom": [[1.367, 3.552, 9.289], [0.218, 2.876, 14.528], [6.9, 4.87, 9.848], [5.191, 2.374, 12.868], [2.68, 0.043, 7.494], [1.785, 3.06, 7.793], [7.221, 2.867, 6.178], [5.105, 2.919, 15.528], [8.944, 10.552, 10.901], [1.906, 1.447, 7.726], [7.77, 8.098, 11.201], [4.908, 9.344, 11.969], [5.672, 4.278, 8.881], [9.138, 10.12, 13.838], [5.561, 8.016, 12.635], [3.459, 10.0, 8.84], [0.639, 3.529, 11.906], [0.466, 3.497, 6.868], [2.461, 7.602, 8.82], [0.161, 4.02, 13.411], [6.526, 1.433, 5.776], [0.121, 9.46, 13.682], [8.234, 2.994, 7.53], [7.599, 9.653, 10.803], [9.153, 5.465, 6.8], [6.747, 7.087, 12.005], [5.846, 9.545, 16.225], [6.089, 9.77, 7.01], [6.224, 10.201, 11.462], [6.046, 2.686, 14.296], [8.081, 5.749, 9.118], [0.064, 10.264, 10.782], [0.98, 5.373, 13.758], [5.876, 3.805, 6.391], [9.132, 4.53, 13.334], [0.477, 9.458, 12.095], [6.258, 5.911, 10.966], [1.437, 2.673, 10.8], [10.291, 7.312, 8.113], [7.688, 7.738, 7.588], [4.943, 3.433, 7.701], [6.78, 1.682, 18.176], [8.811, 6.591, 7.921], [9.366, 3.856, 6.648], [3.839, 0.305, 6.346], [3.871, 8.615, 10.94], [5.399, 0.698, 6.743], [2.913, 2.243, 11.424], [1.413, 6.617, 16.2], [7.509, 6.49, 13.251], [1.212, 10.374, 14.358], [1.337, 6.714, 14.552], [7.908, 5.192, 14.135], [5.242, 8.067, 8.8], [7.52, 3.574, 10.51], [6.508, 9.638, 17.76], [3.756, 8.474, 9.372], [8.5, 3.417, 5.258], [6.584, 8.789, 8.178], [4.012, 10.488, 12.648], [0.218, 7.921, 14.274], [1.533, 9.385, 7.197], [3.312, 3.668, 7.491], [7.314, 9.8, 9.227], [7.263, 1.606, 14.268], [0.505, 9.265, 9.59], [5.182, 1.82, 7.933], [8.083, 0.323, 14.876], [6.705, 4.114, 13.841], [3.732, 1.618, 12.738], [1.046, 8.33, 8.376], [0.664, 1.255, 10.51], [8.521, 10.183, 22.221], [5.023, 1.119, 23.748], [6.59, 4.41, 18.057], [1.346, 0.495, 18.486], [1.444, 9.825, 20.155], [5.106, 5.888, 18.418], [8.402, 9.877, 19.89], [3.191, 10.137, 18.367], [10.331, 3.268, 19.646], [10.268, 6.051, 21.94], [1.516, 4.932, 22.225], [3.271, 0.795, 21.937], [3.269, 6.043, 21.93], [10.015, 6.795, 18.064], [10.271, 0.8, 21.929], [7.957, 5.781, 15.632], [1.516, 5.959, 18.294], [6.771, 7.519, 23.322], [1.519, 1.117, 23.75], [6.962, 9.664, 15.074], [4.972, 0.759, 18.413], [1.516, 3.56, 23.7], [3.266, 4.744, 18.259], [0.466, 4.248, 17.944], [5.016, 3.561, 23.703], [8.423, 5.406, 17.695], [3.268, 3.517, 21.743], [5.094, 9.899, 20.036], [6.804, 3.16, 19.634], [8.518, 6.371, 23.756], [1.631, 1.235, 16.571], [1.499, 4.682, 20.122], [3.293, 7.257, 17.971], [5.005, 2.103, 19.987], [10.269, 8.774, 21.743], [6.77, 8.772, 21.739], [6.811, 8.384, 19.592], [10.27, 7.521, 23.328], [5.02, 6.37, 23.745], [5.018, 7.383, 19.811], [10.271, 3.524, 21.742], [8.657, 4.586, 19.678], [3.271, 7.516, 23.318], [3.27, 8.769, 21.734], [10.271, 2.268, 23.323], [6.772, 0.8, 21.932], [6.771, 2.266, 23.327], [3.311, 3.292, 19.681], [10.31, 9.631, 18.085], [8.521, 1.118, 23.749], [1.52, 10.183, 22.221], [3.27, 2.266, 23.328], [10.11, 8.298, 19.673], [5.045, 4.657, 20.093], [8.519, 8.813, 23.695], [3.265, 8.573, 19.645], [5.019, 8.811, 23.692], [8.522, 3.559, 23.697], [5.019, 4.928, 22.224], [6.771, 6.047, 21.933], [8.52, 4.935, 22.227], [2.09, 3.838, 16.018], [10.243, 1.831, 18.074], [8.425, 7.369, 20.092], [1.522, 8.811, 23.694], [5.021, 10.182, 22.221], [8.585, 2.08, 19.877], [8.532, 0.691, 18.299], [1.522, 6.37, 23.751], [1.64, 2.075, 19.735], [6.765, 3.521, 21.746], [1.482, 7.372, 19.732], [8.759, 0.66, 16.267], [8.278, 2.297, 9.522], [2.872, 7.1, 14.236], [3.016, 1.74, 14.144], [4.756, 10.742, 16.244], [4.555, 5.605, 16.347], [3.742, 3.812, 16.512], [2.628, 0.367, 15.39], [0.232, 3.014, 16.416], [3.442, 7.471, 15.99], [3.768, 2.363, 17.835], [10.527, 8.132, 16.665], [6.886, 6.904, 17.977], [2.707, 9.093, 16.0], [6.582, 3.39, 12.012], [6.25, 6.572, 15.892], [9.093, 3.733, 16.567], [5.199, 8.1, 15.948]]}, "run_times": ["melt and quench of 2 cells with the learned potential PET-MAD, 64 runs (162 atoms): 2,114 to 5,623 s each on 4 vCPUs (AMD EPYC, Intel Xeon).", "r²SCAN relaxation, 128 runs (162 atoms): 72 to 1,006 s each on 16 vCPUs (AMD EPYC, Intel Xeon).", "HSE06 single point, 4 runs (162 atoms): 407 to 1,090 s each on 16 vCPUs (AMD EPYC, Intel Xeon)."]}